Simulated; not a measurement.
{"formula": "CsTaB2O6", "space_group": "Pmn2_1", "property": "point defect", "of": {"defect": "interstitial B"}, "method": {"name": "r²SCAN supercell at one k-point, searched from several starting structures in PBEsol, corrected for its size, and set against HSE06's band edges", "program": "VASP 6.6.1, with our DFT code for the band edges and the permittivity, and pydefect 0.10.1 for the correction"}, "notes": ["The remaining notes are on the crystal's structure and ground state.", "In a wide-gap oxide of Ti, V, Nb, Ta, Mo or W, the gap in r²SCAN is typically 0 to 15% below the measured edge of absorption, by our tests."], "caution": "Some of these results are doubtful; see the notes after them.", "values": {"host_band_gap_eV": 4.94, "stable_charges": [3, 2, 1, 0], "further_charges_may_be_stable": true, "transition_levels": [{"charges": "+3/+2", "above_valence_band_eV": 3.51, "below_conduction_band_eV": 1.43, "kind": "electron localised at the defect"}, {"charges": "+2/+1", "above_valence_band_eV": 3.7, "below_conduction_band_eV": 1.24}, {"charges": "+1/0", "above_valence_band_eV": null, "below_conduction_band_eV": null}], "formation_energy_with_fermi_level_at_valence_band_top_eV": {"+3": -8.44, "+2": -4.93, "+1": -1.23, "0": null}, "formation_energy_with_fermi_level_in_mid_gap_eV": -1.03, "growth_for_these_energies": {"favours_the_defect": "most", "chemical_potentials_from_elements_at_0_K_eV": {"B": -0.56}, "in_equilibrium_with": ["solid CsB₃O₅ from the Materials Project", "solid TaBO₄ from the Materials Project", "solid TaB from the Materials Project"]}, "opposite_growth": {"chemical_potentials_from_elements_at_0_K_eV": {"B": -5.15}, "in_equilibrium_with": ["O₂ gas at 1000 K and 1 bar", "solid Cs₃Ta₅O₁₄ from the Materials Project", "solid Cs₂B₄O₇ (structure by analogy)"], "adds_to_formation_energy_eV": 4.59}, "unpaired_electrons": {"+3": 0, "+2": 1, "+1": 0}, "capture_of_a_carrier": {"charge_before": 2, "captures": "hole", "zero_phonon_line_eV": 3.51, "relaxation_energy_eV": 1.09, "mean_phonon_energy_meV": null, "huang_rhys_factor": null, "classical_barrier_to_nonradiative_capture_eV": null, "emission_peak_if_radiative_eV": 2.42, "emission_width_at_300_K_eV": null}}, "structure": {"cell": {"a": 7.606, "b": 3.91, "c": 9.834}, "sites": [["Cs", "2a", 0, -0.0164, 0], ["Ta", "2a", 0, 0.5592, 0.3852], ["B", "4b", 0.1626, 0.4938, 0.6741], ["O", "2a", 0, 0.0382, 0.3827], ["O", "2a", 0, 0.4806, 0.7402], ["O", "4b", 0.1756, 0.5334, 0.5378], ["O", "4b", 0.1914, 0.5368, 0.2517]], "relaxed_in": "r²SCAN", "starting_structure": "a measured one from the Crystallography Open Database"}, "ground_state": {"method": "r²SCAN", "program": "our DFT code", "energy_above_hull_meV_per_atom": 0, "magnetic_order": "none"}, "notes_on_the_results": {"notes": ["Charges from +3 to +1 were calculated, in a supercell of 80 atoms whose images lie 10.9 Å apart. There, at one mean-value k-point, away from Γ, VASP relaxed about 26 defect structures with PBEsol, and then, with r²SCAN, the best at each charge that the defect held. A relaxation stops, often at its first step in the second functional, once it is predicted to gain under 4 meV more in the first or 8 meV in the second, and that gain is counted. One that runs out of steps may have up to 50 meV left. The size correction (after Kumagai and Oba) uses a static permittivity of 10 to 22 by axis.", "Aligned by the mean electrostatic potential, HSE06's valence-band top lies 0.74 eV below r²SCAN's, and its conduction-band bottom 0.24 eV above r²SCAN's, whose gap is 3.95 eV with the supercell's settings. These values leave out spin–orbit coupling, which narrows the ground state's gap by 0.05 eV. Unless it is said below, a deep level stays put while those edges move, so its depth changes by that edge's shift.", "At the level (+3/+2) the electron is localised on a single Ta (one with 6 O neighbours). Its energy is taken from the orbital that it fills, in the distorted cell with that orbital empty, since r²SCAN would spread it out, and moves with the conduction-band bottom from r²SCAN to HSE06. The level (+1/0) isn't settled: at a charge of 0, its electron might trap itself in so polar a crystal, and no distortion that would trap it was calculated. It isn't known whether the defect can turn negative.", "At a charge of +3, it has 3 O at 1.35 to 1.38 Å, and 2 O atoms have moved 0.6 to 0.8 Å towards it. At a charge of +1, it has 2 O at 1.35 Å, and one O atom has moved 1.5 Å off its site. At a charge of +2 the defect has the localised electron. 81% of its orbital is on one Ta. The Ta's 6 bonds to O, of 1.83 to 2.34 Å, lengthen by between 0.03 and 0.09 Å.", "From its element at 0 K, whatever else that would form, it costs 0.56 eV less.", "At a charge of +2 the defect can capture a hole from the valence-band top, which frees 3.51 eV. The atoms then move, and give 1.09 eV to phonons, so the emission peaks at 2.42 eV. Of that relaxation, 0.42 eV is the correction for the cell's size, mostly for the ions' polarisation beyond it. The motion and its forces are only those within the cell. By the forces that set off that motion, the phonons' mean energy is 112 meV, and so the Huang–Rhys factor is 9.7. That makes the band 0.82 eV wide at half its height in the cold, and 0.83 eV at 300 K. The two states' parabolas cross 1.3 eV up, which is the classical barrier to capture without light. Any error in HSE06's gap passes into these energies. The final charge also has a metastable structure, and it wasn't tested whether the atoms would pass through that. If they do, the relaxation energy includes the further fall from it, and one pair of parabolas doesn't describe the move. So the phonons' energy, the Huang–Rhys factor, the width and the barrier are in doubt. The hole is taken from its band's edge, though by this method it first traps itself in this crystal, by 1.06 eV, which would lower the zero-phonon line by as much. In our tests in GaN, this method's emission peaks were 0.15 to 0.9 eV too low.", "At a charge of +3 at least one starting structure didn't settle, or rearranged the whole cell, and is left out.", "These further numbers aren't settled. With a calculated band mass of 0.73 free-electron masses, a hydrogen-like model would bind the electron at a charge of 0 by roughly 0.057 eV.", "These numbers aren't settled, and are only for information. With the Fermi level at the valence-band top, the formation energy came out at 3.65 eV or less at a charge of 0. A bound isn't a run's energy, but that of the next charge with a weakly bound carrier added.", "O₂ is taken as no richer than at 1000 K and 1 bar, and all else is at 0 K. With the Fermi level less than 2.81 eV above the valence-band top its energy is below zero, so it would form until it had pushed the Fermi level back.", "The charge +2 is stable by only 0.09 eV, which is within this method's error, so it may not be stable at all. Only its likeliest places were calculated, so a lower one may have been missed. Only the nearest neighbours are listed, so longer bonds may be left out. In such a compound of Ta, HSE06's gap may be too wide as well as too narrow, and the levels' depths err with it. The edges' error also passes into the formation energies of charged states, and of those with a shallow or localised carrier.", "The search started with this B in the crystal's open spaces, in a bond, and sharing a site with an atom of each element, though the outermost charges may have begun only in the open spaces. Where that left a charge with several likely forms, r²SCAN relaxed each, and chose among them. A lower form that none of the starts leads to isn't ruled out."], "on_the_method": {"known_error": "This sort of defect wasn't checked systematically, but donors' levels deeper than 0.1 eV were 0.4 eV from measured ones on average, and anion vacancies' 0.6 eV; formation energies were 0.5 eV off for Schottky and Frenkel pairs, nearly all in halides, and a like calculation of neutral oxygen vacancies was 0.8 eV off."}}, "run_times": {"this_property": ["Our DFT code, r²SCAN single point (20 atoms, 36 k-points): 14 s on 4 vCPUs (AMD EPYC).", "Our DFT code, HSE06 single point with band energies (20 atoms, 20 k-points, bands at 3 k-points): 68 s on 16 vCPUs (AMD EPYC).", "Our DFT code, r²SCAN single point with band energies (20 atoms, 72 k-points, bands at 4 k-points): 21 s on 4 vCPUs (AMD EPYC).", "Our DFT code, r²SCAN DFPT Γ-point phonons, permittivity and Born charges with their ground state (20 atoms, 36 k-points, further k-points of its own for the field's response): 64 s on 16 vCPUs (AMD EPYC).", "pydefect, finite-size charge corrections, 45 runs: 2 to 6 s each on 4 vCPUs, summing to 2.1 min.", "Its runs, timed or not, include those on the perfect crystal, and any on an element, but not those behind its hull of competing phases."]}}